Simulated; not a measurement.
{"formula": "AgW(PO4)2", "space_group": "C2/m", "property": "infrared spectrum", "method": {"name": "r²SCAN+U (U = 3 eV on W), from the harmonic vibrations at Γ and the Born charges, with those charges from Berry phases, and with the electronic permittivity in HSE06", "program": "dft", "known_error": "In our tests of r²SCAN on 200 measured infrared and Raman lines of 41 crystals, half of the frequencies were within 1.6% and nine in ten within 7%, soft ones worst, but no intensity was compared with a measurement; none of those tests was on a magnet."}, "notes": ["In our tests HSE06's electronic permittivity was 5% below the measured one in MnO, and 7 to 25% below PBEsol+U's in four oxides.", "By symmetry, the optical modes are 9Ag + 6Bg, seen in Raman spectra alone; and 7Au + 11Bu, seen in infrared spectra alone.", "Only a few kinds of bond are examined in naming a mode's motion, so it may also stretch others.", "The magnetic order has less symmetry than the atoms, and the modes are averaged over its domains, so any splitting that it causes is left out.", "The lines are at their harmonic, transverse frequencies. Stability away from Γ wasn't calculated. Intensities are areas, averaged over directions and for a mole of the formula as it's written. A relative one has the largest as 100, and is null where symmetry forbids the line. Brackets give the direction of the field that is absorbed. Only the main shares of the kinetic energy are given.", "The values leave out spin–orbit coupling.", "The remaining notes are on the crystal's structure and ground state.", "The gap in r²SCAN+U may be too narrow, but a U on Mo or W can also open a gap in a crystal that is really a metal.", "The magnetic orders were compared without spin–orbit coupling, which is strong on W, and can change which is lowest.", "r²SCAN+U can choose the wrong magnetic order, or give one to a crystal that really has none.", "A U can give moments to a compound with one d electron that really has none, as it does the metal SrVO₃, and VO₂, whose ions really pair.", "With a U, an order of the d orbitals can distort a crystal far more than it really does."], "caution": "Some of these results are doubtful; see the notes after them.", "values": {"infrared_active_lines": 18, "strongest_line_cm-1": 881, "its_intensity_km_per_mol": 4171, "total_intensity_km_per_mol": 13410, "highest_polar_longitudinal_frequency_cm-1": 1283, "lines": [{"frequency_cm-1": 36, "symmetry": "Au (∥ b)", "relative_intensity": 0, "raman_active": false, "kinetic_energy": "Ag 78%"}, {"frequency_cm-1": 58, "symmetry": "Bu (⊥ b)", "relative_intensity": 0, "raman_active": false, "kinetic_energy": "Ag 76%"}, {"frequency_cm-1": 97, "symmetry": "Bg", "relative_intensity": null, "raman_active": true, "kinetic_energy": "O 100%", "motion": "turns PO₄ groups"}, {"frequency_cm-1": 118, "symmetry": "Bu (⊥ b)", "relative_intensity": 1, "raman_active": false, "kinetic_energy": "Ag 46%, O 32%, W 21%"}, {"frequency_cm-1": 152, "symmetry": "Ag", "relative_intensity": null, "raman_active": true, "kinetic_energy": "O 77%, P 23%", "motion": "shifts PO₄ groups"}, {"frequency_cm-1": 157, "symmetry": "Au (∥ b)", "relative_intensity": 2, "raman_active": false, "kinetic_energy": "O 92%", "motion": "turns PO₄ groups"}, {"frequency_cm-1": 174, "symmetry": "Bg", "relative_intensity": null, "raman_active": true, "kinetic_energy": "O 87%", "motion": "turns PO₄ groups"}, {"frequency_cm-1": 202, "symmetry": "Bg", "relative_intensity": null, "raman_active": true, "kinetic_energy": "O 90%", "motion": "shifts PO₄ groups"}, {"frequency_cm-1": 225, "symmetry": "Bu (⊥ b)", "relative_intensity": 0, "raman_active": false, "kinetic_energy": "O 38%, W 35%, Ag 15%"}, {"frequency_cm-1": 239, "symmetry": "Ag", "relative_intensity": null, "raman_active": true, "kinetic_energy": "O 80%, P 20%", "motion": "shifts PO₄ groups"}, {"frequency_cm-1": 239, "symmetry": "Au (∥ b)", "relative_intensity": 2, "raman_active": false, "kinetic_energy": "O 91%", "motion": "turns PO₄ groups"}, {"frequency_cm-1": 266, "symmetry": "Au (∥ b)", "relative_intensity": 19, "raman_active": false, "kinetic_energy": "O 70%, W 29%"}, {"frequency_cm-1": 286, "symmetry": "Bu (⊥ b)", "relative_intensity": 16, "raman_active": false, "kinetic_energy": "O 58%, W 20%"}, {"frequency_cm-1": 374, "symmetry": "Bu (⊥ b)", "relative_intensity": 7, "raman_active": false, "kinetic_energy": "O 65%, W 28%"}, {"frequency_cm-1": 381, "symmetry": "Ag", "relative_intensity": null, "raman_active": true, "kinetic_energy": "O 83%, P 17%"}, {"frequency_cm-1": 405, "symmetry": "Bg", "relative_intensity": null, "raman_active": true, "kinetic_energy": "O 100%", "motion": "bends PO₄ groups"}, {"frequency_cm-1": 425, "symmetry": "Au (∥ b)", "relative_intensity": 10, "raman_active": false, "kinetic_energy": "O 93%", "motion": "bends PO₄ groups"}, {"frequency_cm-1": 436, "symmetry": "Bu (⊥ b)", "relative_intensity": 5, "raman_active": false, "kinetic_energy": "O 92%", "motion": "bends PO₄ groups"}, {"frequency_cm-1": 442, "symmetry": "Ag", "relative_intensity": null, "raman_active": true, "kinetic_energy": "O 100%", "motion": "bends PO₄ groups"}, {"frequency_cm-1": 511, "symmetry": "Ag", "relative_intensity": null, "raman_active": true, "kinetic_energy": "O 62%, P 38%", "motion": "bends PO₄ groups"}, {"frequency_cm-1": 527, "symmetry": "Bu (⊥ b)", "relative_intensity": 8, "raman_active": false, "kinetic_energy": "O 65%, P 32%", "motion": "bends PO₄ groups"}, {"frequency_cm-1": 568, "symmetry": "Bg", "relative_intensity": null, "raman_active": true, "kinetic_energy": "O 55%, P 45%", "motion": "bends PO₄ groups"}, {"frequency_cm-1": 588, "symmetry": "Au (∥ b)", "relative_intensity": 0, "raman_active": false, "kinetic_energy": "O 55%, P 39%", "motion": "bends PO₄ groups"}, {"frequency_cm-1": 643, "symmetry": "Ag", "relative_intensity": null, "raman_active": true, "kinetic_energy": "O 69%, P 31%", "motion": "bends PO₄ groups"}, {"frequency_cm-1": 648, "symmetry": "Bu (⊥ b)", "relative_intensity": 6, "raman_active": false, "kinetic_energy": "O 61%, P 34%", "motion": "bends PO₄ groups"}, {"frequency_cm-1": 859, "symmetry": "Bg", "relative_intensity": null, "raman_active": true, "kinetic_energy": "O 68%, P 32%", "motion": "stretches P–O antisymmetrically"}, {"frequency_cm-1": 868, "symmetry": "Ag", "relative_intensity": null, "raman_active": true, "kinetic_energy": "O 71%, P 29%", "motion": "stretches P–O antisymmetrically"}, {"frequency_cm-1": 881, "symmetry": "Au (∥ b)", "relative_intensity": 100, "raman_active": false, "kinetic_energy": "O 65%, P 35%", "motion": "stretches P–O antisymmetrically"}, {"frequency_cm-1": 899, "symmetry": "Bu (⊥ b)", "relative_intensity": 86, "raman_active": false, "kinetic_energy": "O 69%, P 31%", "motion": "stretches P–O antisymmetrically"}, {"frequency_cm-1": 1001, "symmetry": "Bu (⊥ b)", "relative_intensity": 20, "raman_active": false, "kinetic_energy": "O 95%", "motion": "stretches P–O"}, {"frequency_cm-1": 1058, "symmetry": "Ag", "relative_intensity": null, "raman_active": true, "kinetic_energy": "O 100%", "motion": "stretches P–O symmetrically"}, {"frequency_cm-1": 1210, "symmetry": "Bu (⊥ b)", "relative_intensity": 37, "raman_active": false, "kinetic_energy": "O 63%, P 37%", "motion": "stretches P–O antisymmetrically"}, {"frequency_cm-1": 1264, "symmetry": "Ag", "relative_intensity": null, "raman_active": true, "kinetic_energy": "O 59%, P 41%", "motion": "stretches P–O antisymmetrically"}]}, "structure": {"cell": {"a": 8.373, "b": 5.285, "c": 7.802, "beta": 96.47}, "sites": [["Ag", "2a", 0, 0, 0], ["W", "2c", 0, 0, 0.5], ["P", "4i", 0.3299, 0, 0.2962], ["O", "4i", 0.2216, 0, 0.4456], ["O", "4i", 0.2439, 0, 0.1199], ["O", "8j", 0.058, 0.2648, 0.6721]], "relaxed_in": "r²SCAN+U (U = 3 eV on W)", "starting_structure": "a calculated one from the Alexandria database"}, "ground_state": {"method": "r²SCAN+U", "program": "dft", "energy_above_hull_meV_per_atom": 29, "magnetic_order": "antiferromagnetic"}, "notes_on_the_results": {"notes": ["The second strongest line, at 899 cm⁻¹, is 86% as strong as the strongest, so a small error could make them change places.", "The Born charges, as means over directions and each element's atoms, are 1.22 for Ag, 6.31 for W, 4.40 for P and −2.04 for O. A line's dipole needn't follow from the mean Born charges, since their principal values run from 0.70 to 1.79 for Ag, from 4.77 to 7.19 for W and from −4.41 to −0.87 for O.", "The remaining notes are on the crystal's structure and ground state.", "The crystal's relaxation began in space group P-3m1 with 12 atoms in the primitive cell, and didn't keep that symmetry."]}, "run_times": {"this_property": ["r²SCAN+U finite-difference Γ-point phonons with their ground state (24 atoms, 54 k-points, spin-polarised): 7.3 min on 16 vCPUs (AMD EPYC).", "r²SCAN+U single point with Berry-phase polarisation, 37 runs (24 atoms, 96 k-points, spin-polarised): 22 s to 1.8 min each on 16 vCPUs, summing to 33 min.", "HSE06 single point (24 atoms, 16 k-points, spin-polarised): 6.2 min on 16 vCPUs (Intel Xeon).", "HSE06 DFPT permittivity and Born charges with their ground state (24 atoms, 16 k-points, further k-points of its own for the field's response, spin-polarised): 6.3 min on 32 vCPUs (Intel Xeon).", "Together these used 16 vCPU-hours."]}}